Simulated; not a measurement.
{"formula": "Zr2BiP", "space_group": "R3m", "property": "optical response and colour of a metal", "method": {"name": "r²SCAN", "program": "dft", "known_error": "In our tests on 21 metals, its reflectance near 633 nm missed the measured one by 4 percentage points in the median, but by 19 to 28 in copper, TiN and AuAl₂, and in an earlier test by 38 in VN."}, "notes": ["The spectrum is that of independent particles, without local fields or spin–orbit coupling. The free electrons' damping isn't calculated, but taken as 0.1 eV. The transitions between bands are smeared by 0.1 eV, and their lifetimes, which would smooth peaks and dips, are left out.", "A reflectance is a flat surface's at normal incidence, and the colour is that of its mirror reflection in daylight. They and ε are means over polarisations. The film is free-standing and has that mean ε, and the sunlight is AM1.5G. The sphere is far smaller than the wavelength, and a value for a range is a mean over photon energy."], "caution": "Some of these results are doubtful; see the notes after them.", "values": {"unscreened_plasma_energy_of_free_electrons_eV": null, "polarisation_of_plasmon_and_onset": "none, as they are those of the mean ε", "lowest_plasmon_eV": null, "interband_onset_eV": null, "reflectance_percent": {"450 nm": 49, "550 nm": 52, "633 nm": 52, "650 nm": 51}, "permittivity_at_633_nm": {"ε1": 6.8, "ε2": 22}, "interband_ε2": {"0.5 eV": 61, "0.75 eV": 53, "1 eV": 36, "1.25 eV": 27, "1.5 eV": 24, "2 eV": 22, "3 eV": 14, "5 eV": 9.1}, "colour_CIELAB": {"L*": 77, "a*": 0, "b*": 3, "C*": 3}, "sunlight_absorbed_by_an_opaque_piece_percent": 46, "daylight_through_a_10_nm_film_percent": 22, "width_of_hyperbolic_range_eV": 0.0, "absorption_of_a_small_sphere_in_water_um2_per_um3": {"400 to 700 nm": 13, "700 to 1350 nm": 4.6}, "mean_interband_ε2_from_800_to_2500_nm": 39}, "structure": {"cell": {"a": 3.842, "c": 20.674}, "sites": [["Zr", "3a", 0, 0, 0], ["Zr", "3a", 0, 0, 0.2012], ["Bi", "3a", 0, 0, 0.4333], ["P", "3a", 0, 0, 0.6018]], "relaxed_in": "r²SCAN", "starting_structure": "a calculated one from the Alexandria database"}, "ground_state": {"method": "r²SCAN", "program": "dft", "energy_above_hull_meV_per_atom": 44, "magnetic_order": "none"}, "notes_on_the_results": {"notes": ["In this method it is a semimetal, whose few free carriers depend on how the Fermi level is smeared. Their plasma energy comes out about 1.3 eV (1.5 across c and 1.1 along c), which is too rough to count as a value, and the plasmon gets none either.", "Up to 8 eV, the mean ε₂ of the transitions between bands has a local peak of 63 at 0.6 eV. It is already over 1 at 0.3 eV, the lowest energy that is looked at, so no onset is given.", "At 633 nm, depending on the polarisation, it reflects 50% across c and 54% along c, a contrast of 4 points.", "The absorption of a small sphere of it in water has no strong, clear peak between 0.5 and 5 eV, but rises to 58 μm² per μm³ by 5 eV. The sphere's plasmon needs ε₁ near −3.5 and a small ε₂.", "From 3.97 eV to 4.35 eV, ε₁ is negative for one polarisation and positive for another, and that is the widest of several such stretches. But to count as hyperbolic it has to be larger in size than ε₂ in both, and no such range is 0.05 eV wide. Within that stretch it comes nearest at 4.13 eV, where ε is 1.1 + 13i across c and −1.2 + 14i along c.", "The remaining notes are on the crystal's structure and ground state.", "The crystal lies 44 meV per atom above another structure of this formula, one built by analogy with a form of Zr₂SbP, in space group P6_3/mmc."]}, "run_times": {"this_property": ["r²SCAN single point with independent-particle optics (4 atoms, 864 k-points, 59 bands, k·p interpolation between the k-points): 38 s on 4 vCPUs (AMD EPYC)."]}}